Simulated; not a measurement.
{"formula": "BaLaCoO4", "space_group": "P2_12_12_1", "property": "band gap", "method": {"name": "HSE06, without phonons or spin–orbit coupling", "program": "dft", "known_error": "In our tests on 44 magnetic insulators of 3d metals, HSE06 missed the measured gap, mostly an edge of absorption, by 0.7 eV on average, and was usually too wide."}, "notes": ["Excitations within a partly filled d shell can absorb light far below this gap.", "Coordinates of k are in the reciprocal axes of the conventional cell.", "The remaining notes are on the crystal's structure and ground state.", "r²SCAN+U can choose the wrong magnetic order, or give one to a crystal that really has none."], "structure": {"cell": {"a": 5.89, "b": 7.097, "c": 10.14}, "sites": [["Ba", "4a", 0.0038, 0.0834, 0.4219], ["La", "4a", 0.0106, 0.2476, 0.7991], ["Co", "4a", 0.0083, 0.5441, 0.4169], ["O", "4a", 0.0059, 0.9032, 0.9244], ["O", "4a", 0.1777, 0.7482, 0.4735], ["O", "4a", 0.2406, 0.451, 0.3029], ["O", "4a", 0.2399, 0.9783, 0.1824]], "relaxed_in": "r²SCAN+U (U = 2.3 eV on Co)", "starting_structure": "a guess, made by putting other elements into another crystal's structure, and relaxing or resizing it with learned potentials"}, "values": {"band_gap_eV": 3.17, "gap_type": "indirect, but nearly direct", "valence_top_at": "zone-boundary point k = (0.5, 0.5, 0)", "conduction_bottom_at": "Γ", "least_direct_gap_eV": 3.19, "least_direct_gap_at": "Γ", "sizes_of_the_largest_moments_within_atomic_spheres_μB": {"Co": 2.86, "O": 0.19}}, "ground_state": {"method": "r²SCAN+U", "program": "dft", "energy_above_hull_meV_per_atom": 0, "band_gap_eV": 1.81, "magnetic_order": "antiferromagnetic"}, "run_times": {"this_property": ["HSE06 single point with band energies (28 atoms, 18 k-points, bands at 6 k-points, spin-polarised): 93 s on 16 vCPUs (AMD EPYC)."]}}